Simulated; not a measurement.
{"formula": "Sc2AuZn", "space_group": "P4/mmm", "property": "plasma frequency and Fermi velocity", "method": {"name": "r²SCAN", "program": "The DFT code and BoltzTraP2 26.3.1", "known_error": "In our tests on 28 metals, its plasma frequencies missed the measured ones by 13% in the median and were mostly too high, most of all in the magnets Fe and FeSn, at 1.7 and 2.6 times the measured."}, "notes": ["BoltzTraP2 interpolated the bands from 630 irreducible k-points. The sums over the Fermi surface are at 300 K, without spin–orbit coupling. The plasma frequency is Drude's, unscreened. All electrons are taken to have one mean free path λ, which isn't calculated. Correlations that make electrons heavier are left out."], "caution": "The crystal's structure or ground state is in some doubt; see the notes after the results.", "structure": {"cell": {"a": 4.728, "c": 3.377}, "sites": [["Sc", "2e", 0, 0.5, 0.5], ["Au", "1a", 0, 0, 0], ["Zn", "1c", 0.5, 0.5, 0]], "relaxed_in": "r²SCAN", "starting_structure": "a calculated one from the Open Quantum Materials Database"}, "values": {"plasma_frequency_eV": 3.64, "rms_fermi_velocity_1e5_m_per_s": 5.05, "resistivity_times_mean_free_path_1e-16_ohm_m2": 19.9, "lowest_plasma_frequency_eV": 2.84, "highest_plasma_frequency_eV": 4.84, "resistivity_times_mean_free_path_along_best_axis_1e-16_ohm_m2": 12.3, "resistivity_times_mean_free_path_along_worst_axis_1e-16_ohm_m2": 28.8}, "ground_state": {"method": "r²SCAN", "program": "dft", "energy_above_hull_meV_per_atom": 0, "magnetic_order": "none"}, "notes_on_the_results": {"notes": ["The plasma frequency is 2.84 eV in the ab plane and 4.84 along c, with a root mean square of 3.64. On their own k-mesh, these sums have 0.37 states per eV and atom at the Fermi level.", "The resistivity times λ is 28.8 × 10⁻¹⁶ Ω m² in the ab plane and 12.3 along c, with a harmonic mean of 19.9.", "The remaining notes are on the crystal's structure and ground state.", "Learned potentials relaxed some other structures of this formula and put them higher, and DFT didn't calculate them, so one may still be lower."]}, "run_times": {"this_property": ["r²SCAN single point with band energies, 5 runs (4 atoms, 588 k-points): from 8 s (bands at 105 k-points) to 18 s (bands at 630 k-points) on 4 vCPUs (AMD EPYC), summing to 67 s.", "BoltzTraP2, band interpolation and Boltzmann transport, 3 runs (4 atoms, 4 bands): from 6 s (105 irreducible k-points) to 8 s (630 irreducible k-points) on 4 vCPUs (Intel Xeon), summing to 20 s.", "Together these used 5.8 vCPU-minutes."]}}